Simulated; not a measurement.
{"material": "amorphous SiO₂/largely crystalline HfO₂ with an oxide layer of 75% Tb and 25% Pr", "family": "dipole layers between amorphous silica and largely crystalline hafnia", "design": {"dopant": "Pr", "codopant": "Tb", "share": 75}, "added_cations_1e14_per_cm2": {"Pr": 1.81, "Tb": 5.44}, "method": "Learned potentials made this structure. NEP89 quenched the two films, and PET-MAD relaxed them, and then, with every mass set to 25 u, melted the middle of the stack at 5000 K, held it at 3200 K for 4.5 ps, cooled it to 1400 K in 9 ps and then to 100 K, and relaxed it. r²SCAN in our DFT code at 500 eV (PAW, Γ point, dipole correction) then relaxed it for up to 12 steps, towards 0.12 eV/Å. Atoms tagged 0 stayed where the potentials put them, and those tagged 2 moved as one body. The undoped stacks' and crystalline oxides' values were calculated beforehand in our DFT code, with the same PAW files. A threshold shift is the vacuum step of a blank, which is the same stack with a layer of HfO₂, less this stack's. The learned potential is poor for open 4f shells, so it melted La in place of Pr, and only the DFT relaxation tells the two apart. There Pr is trivalent, with its 4f electrons held in the core, so their levels are left out of the gap. The learned potential is poor for open 4f shells, so it melted Y in place of Tb, and only the DFT relaxation tells the two apart. There Tb is trivalent, with its 4f electrons held in the core, so their levels are left out of the gap.", "check_against_measurements": "This method missed its check: for six elements, differences between mean shifts were 0.32 V off, where 0.25 was allowed and predicting no change gives 0.44. That supports a large change's direction, and not its size. The other quantities are unchecked. No measured shift was compared for Pr. No measured shift was compared for Tb.", "limits": "There is no silicon channel, gate metal or fixed charge, and the layer was put at the interface by hand. The potentials have no explicit long-range electrostatics. PET-MAD's energies favour large dipoles more than r²SCAN's do, so it probably exaggerates differences between layers. The slab's free faces can set its gap. The melt's height is fixed by an assumed volume for each oxide, which the added thickness mostly repeats.", "note": "This is one small glass. Its step scatters from glass to glass by 0.6 to 1.2 V, depending on the layer, so only the mean of many is a prediction. A state's shares are as our DFT code divides it among the atoms, and another division would give other shares.", "caution": "Some of these results are doubtful; see the notes after them.", "zero_of_the_shifts": "The blank only adds HfO₂ to HfO₂, which should shift nothing, yet its vacuum step lies 0.26 ± 0.05 V from that of the stack with no layer, for an unknown cause. So the zero of these shifts is unsure by about that much, and those from the blank were mostly more negative than the measured ones.", "threshold_shift_of_all_cells_V": {"mean": -0.464, "standard_error": 0.074, "cells": 128, "mean_from_the_stack_with_no_layer": -0.199}, "r2SCAN": {"vacuum_step_hafnia_less_silica_eV": -0.757, "slab_gap_eV": 4.038, "highest_filled_state_shares": {"Si": 0.0, "O": 0.95, "Hf": 0.02, "Tb": 0.02, "Pr": 0.0}, "lowest_empty_state_shares": {"Si": 0.0, "O": 0.41, "Hf": 0.58, "Tb": 0.01, "Pr": 0.0}, "threshold_shift_V": -1.16, "largest_force_left_eV_per_angstrom": 0.112, "dopants": {"Pr": {"effective_coordination_number": 5.32, "oxygen_bond_angstrom": 2.403, "share_of_its_oxygens_on_Si": 0.5, "share_of_its_oxygens_on_Hf": 0.4}, "Tb": {"effective_coordination_number": 5.58, "oxygen_bond_angstrom": 2.314, "share_of_its_oxygens_on_Si": 0.43, "share_of_its_oxygens_on_Hf": 0.6}}, "Si_O_Si_bridges": 41, "oxygens_on_one_Si": 14, "O_O_bonds": 0}, "structure_from_the_learned_potentials": {"cell_angstrom": [10.5, 10.5, 29.0], "elements": "Si Si O O Si O Si O O O O O Si O O O Si O O O O Si O O Si O O O O O Si O O O O O O Si O O Si O O O Si O O O O O O Si O Si O O O Si O Si Si O Si Si Si Si Si O Si O Si O O O O Hf O Hf O O Hf O O Hf Hf Hf O Hf Hf O Hf O O O O O O O O Hf Hf O O O Hf Hf O Hf O O O O O Hf O O Hf Hf O O O Hf O O O O O Hf O O O Hf Hf O O O O Hf Hf Hf O O O O O O O Tb O Tb Tb O Pr Tb O O O Pr O O O Tb Tb O", "tags": "11101100101010010100111100111001100011101110011100100000011110100000011022212222111112112111122221212221221222112112221111211121112221221121212111111111111111111111", "positions_angstrom": [[0.345, 8.416, 10.549], [0.021, 5.383, 11.059], [9.456, 7.958, 9.79], [8.092, 8.083, 7.673], [0.266, 3.014, 8.977], [8.366, 6.786, 16.137], [3.524, 4.917, 7.699], [3.116, 3.634, 6.754], [0.686, 4.019, 15.202], [4.098, 6.416, 5.207], [4.295, 3.087, 11.309], [0.769, 2.7, 5.778], [6.108, 9.29, 16.82], [2.774, 8.664, 6.177], [2.64, 6.227, 7.34], [8.014, 3.453, 10.349], [5.498, 5.743, 5.839], [0.41, 4.479, 9.717], [1.29, 6.825, 5.251], [4.812, 10.078, 5.771], [1.389, 9.179, 9.525], [4.491, 4.626, 10.701], [0.823, 6.852, 11.084], [3.048, 0.768, 10.458], [6.309, 0.128, 5.965], [5.06, 5.32, 7.346], [6.72, 6.116, 14.256], [3.887, 5.478, 11.917], [3.61, 4.67, 9.309], [6.863, 2.955, 7.408], [2.055, 2.389, 6.734], [5.253, 1.921, 9.308], [3.566, 8.667, 10.761], [10.346, 6.828, 7.592], [1.585, 2.335, 8.292], [8.13, 5.674, 8.686], [0.083, 9.462, 11.743], [8.599, 1.971, 10.56], [5.334, 0.658, 11.776], [6.619, 6.899, 5.783], [0.346, 5.003, 13.926], [10.239, 2.017, 10.19], [8.89, 5.659, 11.1], [3.594, 10.123, 8.206], [2.75, 7.057, 5.946], [8.607, 1.321, 12.013], [6.091, 5.102, 10.429], [8.393, 7.992, 13.644], [6.418, 1.572, 5.206], [9.166, 7.465, 5.351], [7.781, 1.184, 9.433], [3.431, 10.082, 6.6], [10.021, 4.987, 5.841], [7.791, 7.989, 6.066], [2.642, 0.963, 6.236], [6.151, 4.342, 5.232], [6.517, 0.387, 7.55], [5.497, 7.177, 14.484], [4.14, 6.308, 14.555], [2.955, 9.728, 9.727], [4.515, 1.543, 10.739], [9.66, 3.036, 7.761], [7.696, 5.013, 10.148], [9.029, 7.041, 8.512], [10.364, 6.546, 5.981], [6.956, 3.012, 5.775], [6.589, 1.735, 8.436], [8.534, 3.008, 5.379], [9.867, 3.431, 6.186], [5.357, 0.175, 16.457], [8.266, 6.667, 14.529], [7.341, 9.453, 5.513], [6.068, 7.449, 23.788], [8.46, 9.198, 21.781], [3.26, 0.448, 23.736], [4.176, 3.979, 18.081], [5.738, 2.198, 21.977], [9.877, 0.445, 22.266], [6.067, 0.449, 23.788], [3.21, 9.199, 21.779], [9.331, 7.424, 17.692], [1.55, 6.077, 14.039], [0.565, 3.907, 20.155], [1.167, 2.066, 19.58], [1.048, 1.93, 15.569], [7.211, 9.198, 23.366], [10.332, 7.416, 20.225], [6.515, 2.264, 19.79], [4.626, 7.448, 22.261], [4.996, 3.975, 20.16], [0.98, 9.206, 19.837], [2.736, 5.443, 18.528], [7.809, 0.792, 19.239], [5.738, 5.698, 21.976], [3.21, 2.199, 21.779], [0.818, 0.445, 23.792], [3.21, 5.702, 21.779], [0.232, 1.981, 17.842], [8.508, 3.949, 23.74], [6.576, 5.66, 19.833], [1.963, 5.695, 23.366], [6.067, 3.949, 23.79], [0.488, 9.197, 21.978], [2.745, 0.602, 16.4], [7.212, 5.698, 23.366], [1.963, 2.196, 23.366], [5.506, 2.668, 14.262], [7.212, 2.197, 23.367], [0.818, 3.946, 23.794], [3.258, 3.948, 23.734], [5.206, 7.395, 20.231], [2.32, 7.625, 19.711], [8.459, 2.199, 21.782], [3.956, 7.281, 18.576], [0.181, 0.103, 16.028], [3.259, 7.449, 23.737], [9.875, 7.446, 22.266], [4.626, 3.949, 22.262], [2.931, 2.446, 18.671], [10.141, 1.753, 14.121], [0.117, 5.893, 18.077], [1.117, 5.837, 19.8], [0.487, 5.696, 21.98], [2.937, 7.855, 16.93], [5.335, 5.734, 18.18], [7.756, 7.167, 19.14], [0.487, 2.196, 21.981], [4.024, 0.695, 18.124], [5.8, 8.082, 15.809], [10.497, 0.496, 20.236], [0.819, 7.446, 23.791], [1.964, 9.195, 23.365], [9.875, 3.946, 22.267], [0.393, 7.703, 16.199], [8.508, 7.448, 23.741], [8.509, 0.447, 23.739], [5.15, 0.532, 20.053], [1.679, 9.216, 15.937], [4.627, 0.45, 22.263], [9.161, 0.579, 17.612], [5.738, 9.199, 21.976], [7.538, 3.966, 19.584], [8.459, 5.7, 21.781], [3.399, 4.107, 16.231], [2.321, 1.931, 13.937], [2.452, 9.19, 14.131], [10.162, 9.22, 18.312], [7.735, 1.954, 14.347], [9.303, 5.478, 14.066], [1.745, 5.899, 16.388], [6.842, 9.23, 19.797], [6.862, 0.078, 14.047], [4.467, 0.492, 14.22], [3.93, 4.07, 14.062], [2.364, 10.47, 19.121], [5.178, 9.003, 18.201], [0.428, 4.451, 12.344], [7.279, 9.41, 12.303], [5.42, 2.328, 18.076], [5.247, 8.228, 13.247], [7.644, 9.352, 17.374], [0.543, 1.031, 12.397], [3.117, 7.481, 12.688], [8.249, 1.659, 16.357]]}, "structure_after_r2SCAN": {"cell_angstrom": [10.5, 10.5, 29.0], "elements": "Si Si O O Si O Si O O O O O Si O O O Si O O O O Si O O Si O O O O O Si O O O O O O Si O O Si O O O Si O O O O O O Si O Si O O O Si O Si Si O Si Si Si Si Si O Si O Si O O O O Hf O Hf O O Hf O O Hf Hf Hf O Hf Hf O Hf O O O O O O O O Hf Hf O O O Hf Hf O Hf O O O O O Hf O O Hf Hf O O O Hf O O O O O Hf O O O Hf Hf O O O O Hf Hf Hf O O O O O O O Tb O Tb Tb O Pr Tb O O O Pr O O O Tb Tb O", "tags": "11101100101010010100111100111001100011101110011100100000011110100000011022212222111112112111122221212221221222112112221111211121112221221121212111111111111111111111", "positions_angstrom": [[0.351, 8.458, 10.466], [0.121, 5.442, 10.908], [9.431, 8.017, 9.757], [8.092, 8.083, 7.673], [0.28, 3.034, 8.947], [8.69, 6.886, 15.885], [3.524, 4.917, 7.699], [3.116, 3.634, 6.754], [1.135, 4.237, 14.921], [4.098, 6.416, 5.207], [4.373, 3.097, 11.256], [0.769, 2.7, 5.778], [6.589, 9.574, 16.355], [2.774, 8.664, 6.177], [2.64, 6.227, 7.34], [8.101, 3.458, 10.448], [5.498, 5.743, 5.839], [0.445, 4.532, 9.565], [1.29, 6.825, 5.251], [4.812, 10.078, 5.771], [1.37, 9.265, 9.444], [4.573, 4.627, 10.619], [0.896, 6.909, 10.867], [3.038, 0.791, 10.467], [6.309, 0.128, 5.965], [5.06, 5.32, 7.346], [6.892, 6.156, 14.109], [4.032, 5.512, 11.828], [3.619, 4.65, 9.292], [6.863, 2.955, 7.408], [2.055, 2.389, 6.734], [5.211, 1.93, 9.227], [3.595, 8.675, 10.608], [10.346, 6.828, 7.592], [1.585, 2.335, 8.292], [8.13, 5.674, 8.686], [0.096, 9.487, 11.662], [8.676, 1.963, 10.546], [5.434, 0.634, 11.613], [6.619, 6.899, 5.783], [0.569, 5.13, 13.678], [10.302, 2.035, 10.163], [8.988, 5.696, 11.028], [3.594, 10.123, 8.206], [2.75, 7.057, 5.946], [8.669, 1.221, 11.937], [6.161, 5.07, 10.361], [8.638, 7.904, 13.334], [6.418, 1.572, 5.206], [9.166, 7.465, 5.351], [7.81, 1.241, 9.405], [3.431, 10.082, 6.6], [10.021, 4.987, 5.841], [7.791, 7.989, 6.066], [2.642, 0.963, 6.236], [6.151, 4.342, 5.232], [6.517, 0.387, 7.55], [5.719, 7.292, 14.242], [4.296, 6.525, 14.418], [2.935, 9.762, 9.672], [4.544, 1.549, 10.677], [9.66, 3.036, 7.761], [7.774, 4.998, 10.147], [9.029, 7.041, 8.512], [10.364, 6.546, 5.981], [6.956, 3.012, 5.775], [6.589, 1.735, 8.436], [8.534, 3.008, 5.379], [9.867, 3.431, 6.186], [5.786, 0.461, 16.097], [8.476, 6.655, 14.306], [7.341, 9.453, 5.513], [6.649, 7.723, 23.275], [9.041, 9.472, 21.268], [3.841, 0.722, 23.223], [4.7, 4.245, 17.619], [6.32, 2.473, 21.464], [10.458, 0.719, 21.754], [6.648, 0.723, 23.276], [3.792, 9.474, 21.266], [9.869, 7.626, 17.248], [1.661, 6.325, 13.653], [1.104, 4.177, 19.67], [1.698, 2.312, 19.134], [1.437, 2.185, 15.24], [7.793, 9.472, 22.853], [10.861, 7.684, 19.696], [7.05, 2.553, 19.291], [5.207, 7.723, 21.749], [5.55, 4.254, 19.666], [1.527, 9.465, 19.349], [3.29, 5.731, 18.058], [8.297, 1.024, 18.828], [6.32, 5.972, 21.463], [3.791, 2.474, 21.266], [1.399, 0.719, 23.279], [3.791, 5.976, 21.267], [0.767, 2.217, 17.387], [9.089, 4.223, 23.228], [7.102, 5.927, 19.308], [2.545, 5.97, 22.854], [6.648, 4.224, 23.277], [1.07, 9.471, 21.466], [3.123, 0.796, 16.037], [7.794, 5.972, 22.854], [2.544, 2.47, 22.854], [5.856, 2.709, 13.902], [7.794, 2.471, 22.854], [1.399, 4.22, 23.282], [3.84, 4.222, 23.222], [5.73, 7.644, 19.729], [2.871, 7.899, 19.275], [9.041, 2.474, 21.269], [4.476, 7.563, 18.086], [0.498, 0.368, 15.546], [3.841, 7.723, 23.225], [10.457, 7.72, 21.754], [5.208, 4.223, 21.75], [3.45, 2.742, 18.247], [10.543, 2.062, 13.742], [0.679, 6.132, 17.593], [1.671, 6.101, 19.305], [1.069, 5.97, 21.467], [3.303, 8.206, 16.553], [5.856, 6.006, 17.662], [8.283, 7.451, 18.706], [1.068, 2.471, 21.469], [4.518, 0.988, 17.729], [6.131, 8.311, 15.455], [10.953, 0.744, 19.701], [1.401, 7.72, 23.278], [2.546, 9.469, 22.853], [10.457, 4.22, 21.755], [0.753, 7.888, 15.685], [9.09, 7.723, 23.228], [9.09, 0.721, 23.226], [5.649, 0.824, 19.571], [1.948, 9.469, 15.591], [5.208, 0.724, 21.751], [9.646, 0.82, 17.235], [6.319, 9.473, 21.463], [8.074, 4.238, 19.045], [9.041, 5.974, 21.269], [3.796, 4.221, 15.845], [2.754, 2.106, 13.621], [2.645, 9.487, 13.729], [10.821, 9.454, 17.74], [8.016, 2.035, 14.09], [9.487, 5.42, 13.892], [2.3, 6.157, 15.883], [7.35, 9.475, 19.319], [7.172, 0.076, 13.98], [4.742, 0.543, 13.974], [4.229, 4.027, 13.703], [2.875, 10.82, 18.776], [5.689, 9.269, 17.762], [0.634, 4.523, 12.134], [7.574, 9.461, 12.152], [5.94, 2.61, 17.6], [5.496, 8.257, 12.938], [8.135, 9.632, 16.891], [0.989, 0.98, 12.24], [3.262, 7.574, 12.504], [8.714, 1.974, 16.089]]}, "notes_on_the_results": {"known_limit": "Where our DFT code holds a lanthanide's 4f shell in the core, it uses pslibrary's PAW files with an added f projector. That projector was set by agreement with VASP, so a repeat in VASP isn't wholly independent. "}, "run_times": ["melt and quench of 2 cells with the learned potential PET-MAD, 64 runs (164 atoms): 2,642 to 5,636 s each on 4 vCPUs (AMD EPYC, Intel Xeon).", "r²SCAN relaxation in our DFT code, 128 runs (164 atoms): 145 to 1,518 s each on 16 vCPUs (AMD EPYC, Intel Xeon).", "HSE06 single point in our DFT code, 4 runs (164 atoms): 459 to 726 s each on 16 vCPUs (AMD EPYC)."]}